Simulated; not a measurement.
{"formula": "TlPbF3", "space_group": "R3c", "property": "effective masses", "method": {"name": "r²SCAN without spin–orbit coupling or phonons, as the bare bands' conductivity masses, averaged over each edge's carriers at 300 K", "program": "The DFT code and BoltzTraP2 26.3.1", "known_error": "Without spin–orbit coupling, masses in compounds of Tl, Pb, Bi, Po or At can be far off, and in our tests on two lead chalcogenides were about four times the measured ones or more."}, "notes": ["A carrier's mass is the harmonic mean over directions.", "The distance to the next band is the least at one k-point, among the states within 0.1 eV of the edge.", "Spin–orbit coupling on its heavy atoms can change the masses markedly.", "Coordinates of k are in the reciprocal axes of the conventional cell.", "The remaining notes are on the crystal's structure and ground state.", "Without spin–orbit coupling, the gap in r²SCAN of a halide of Tl or Pb is typically about 10% too narrow.", "With spin–orbit coupling a gap in r²SCAN is usually too narrow, so it needn't be nearer the real one than the gap without."], "structure": {"cell": {"a": 6.808, "c": 14.79}, "sites": [["Tl", "6a", 0, 0, 0], ["Pb", "6a", 0, 0, 0.248], ["F", "18b", 0.1125, 0.3988, 0.305]], "relaxed_in": "r²SCAN", "starting_structure": "a calculated one, made by putting other elements into a structure from the Materials Project or the Crystallography Open Database and relaxing it with the learned potential PET-OMat"}, "values": {"electron_mass_mₑ": 1.0, "electron_masses_by_direction_mₑ": {"in the ab plane": 1.1, "along c": 0.92}, "electron_density_of_states_mass_mₑ": 2.6, "effective_density_of_conduction_states_at_300_K_per_cm3": 1e+20, "conduction_bottom_at": "zone-boundary point k = (0, 0.5, 1)", "distance_to_the_next_conduction_band_eV": 0.37, "hole_mass_mₑ": 2.3, "hole_masses_by_direction_mₑ": {"in the ab plane": 2.1, "along c": 2.9}, "hole_density_of_states_mass_mₑ": 2.3, "effective_density_of_valence_states_at_300_K_per_cm3": 9e+19, "valence_top_at": "Γ", "distance_to_the_next_valence_band_eV": 0.37}, "ground_state": {"method": "r²SCAN", "program": "dft", "energy_above_hull_meV_per_atom": 26, "magnetic_order": "none"}, "run_times": {"this_property": ["r²SCAN single point with band energies (10 atoms, 4×4×4 k-mesh, bands at 44 k-points): 8 s on 4 vCPUs (AMD EPYC).", "r²SCAN single point with band energies, 4 runs (10 atoms, 4×4×4 k-mesh): from 11 s (bands at 259 k-points) to 23 s (bands at 320 k-points) on 16 vCPUs (Intel Xeon), summing to 66 s.", "BoltzTraP2, band interpolation and Boltzmann transport (10 atoms, 4 bands, 530 irreducible k-points): 5 s on 4 vCPUs (Intel Xeon).", "Together these used 18 vCPU-minutes."]}}